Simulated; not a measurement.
{"material": "amorphous SiO₂/largely crystalline HfO₂ with an oxide layer of 75% Nb and 25% Ta", "family": "dipole layers between amorphous silica and largely crystalline hafnia", "design": {"dopant": "Ta", "codopant": "Nb", "share": 75}, "added_cations_1e14_per_cm2": {"Nb": 5.44, "Ta": 1.81}, "method": "Learned potentials made this structure. NEP89 quenched the two films, and PET-MAD relaxed them, and then, with every mass set to 25 u, melted the middle of the stack at 5000 K, held it at 3200 K for 4.5 ps, cooled it to 1400 K in 9 ps and then to 100 K, and relaxed it. r²SCAN at 500 eV (PAW, Γ point, dipole correction) then relaxed it for up to 12 steps, towards 0.12 eV/Å. Atoms tagged 0 stayed where the potentials put them, and those tagged 2 moved as one body. The undoped stacks' and crystalline oxides' values were calculated beforehand in the DFT code, with the same PAW files. A threshold shift is the vacuum step of a blank, which is the same stack with a layer of HfO₂, less this stack's.", "check_against_measurements": "This method missed its check: for six elements, differences between mean shifts were 0.32 V off, where 0.25 was allowed and predicting no change gives 0.44. That supports a large change's direction, and not its size. The other quantities are unchecked. No measured shift was compared for Nb.", "limits": "There is no silicon channel, gate metal or fixed charge, and the layer was put at the interface by hand. The potentials have no explicit long-range electrostatics. PET-MAD's energies favour large dipoles more than r²SCAN's do, so it probably exaggerates differences between layers. The slab's free faces can set its gap. The melt's height is fixed by an assumed volume for each oxide, which the added thickness mostly repeats.", "note": "This is one small glass. Its step scatters from glass to glass by 0.6 to 1.2 V, depending on the layer, so only the mean of many is a prediction. A state's shares are as the DFT code divides it among the atoms, and another division would give other shares.", "zero_of_the_shifts": "The blank only adds HfO₂ to HfO₂, which should shift nothing, yet its vacuum step lies 0.26 ± 0.05 V from that of the stack with no layer, for an unknown cause. So the zero of these shifts is unsure by about that much, and those from the blank were mostly more negative than the measured ones.", "threshold_shift_of_all_cells_V": {"mean": -0.292, "standard_error": 0.065, "cells": 128, "mean_from_the_stack_with_no_layer": -0.027}, "r2SCAN": {"vacuum_step_hafnia_less_silica_eV": -1.543, "slab_gap_eV": 3.18, "highest_filled_state_shares": {"O": 0.95, "Si": 0.0, "Hf": 0.05, "Nb": 0.0, "Ta": 0.0}, "lowest_empty_state_shares": {"O": 0.32, "Si": 0.01, "Hf": 0.01, "Nb": 0.65, "Ta": 0.01}, "threshold_shift_V": 0.452, "largest_force_left_eV_per_angstrom": 0.516, "dopants": {"Nb": {"effective_coordination_number": 4.41, "oxygen_bond_angstrom": 1.908, "share_of_its_oxygens_on_Si": 0.13, "share_of_its_oxygens_on_Hf": 0.52}, "Ta": {"effective_coordination_number": 4.57, "oxygen_bond_angstrom": 1.911, "share_of_its_oxygens_on_Si": 0.0, "share_of_its_oxygens_on_Hf": 0.67}}, "Si_O_Si_bridges": 46, "oxygens_on_one_Si": 4, "O_O_bonds": 0}, "structure_from_the_learned_potentials": {"cell_angstrom": [10.5, 10.5, 30.0], "elements": "O O O Si O O Si Si O O O O O O Si O O Si Si O O O Si O O Si Si Si Si O O O Si Si O O O O O O O O O Si O Si O O O O O O Si Si Si O Si O Si O Si O O Si O Si Si O O O O O O O Hf Hf O O O Hf O O O Hf O Hf Hf O O O O Hf O Hf O O Hf O Hf O Hf O O Hf O Hf O O O O O O Hf O O O O Hf Hf Hf O O O O O Hf O Hf O O O Hf Hf Hf O O Hf O Hf O O O O O O O Nb Nb O Nb O Nb O Nb Ta Ta O O O O O O O O O O O O Nb O O O", "tags": "0101010001001100011110011111000000101000011100110011001110000000111100112121111221111222211111112111122221221222211122112221111212112112212211211111111111111111111111111111", "positions_angstrom": [[1.491, 1.993, 8.822], [1.575, 5.798, 12.225], [9.067, 2.102, 5.316], [5.146, 8.564, 11.599], [9.126, 8.83, 7.473], [1.085, 8.617, 12.114], [10.117, 4.784, 8.197], [3.852, 3.66, 6.485], [1.049, 8.034, 7.54], [5.186, 8.533, 10.001], [8.272, 7.332, 5.473], [5.706, 0.946, 8.043], [7.202, 2.227, 9.666], [0.222, 10.214, 8.795], [5.2, 6.271, 7.099], [8.322, 10.027, 5.278], [3.523, 3.583, 8.045], [0.758, 0.877, 9.729], [1.955, 4.326, 11.711], [0.615, 3.437, 11.977], [9.066, 9.477, 11.79], [2.605, 4.09, 5.572], [10.39, 8.672, 8.476], [1.834, 0.154, 10.728], [9.712, 7.16, 12.828], [7.21, 2.537, 11.259], [7.654, 10.146, 11.431], [9.913, 3.291, 10.905], [1.323, 4.971, 5.947], [8.034, 4.657, 5.67], [4.728, 7.453, 6.093], [4.507, 6.543, 8.547], [7.152, 0.854, 8.794], [3.943, 8.838, 6.389], [2.657, 8.034, 10.156], [4.949, 4.838, 6.395], [10.04, 4.474, 9.773], [9.481, 3.463, 7.493], [6.614, 1.457, 5.597], [8.233, 0.871, 7.575], [0.058, 4.29, 5.207], [7.449, 10.144, 9.812], [2.231, 4.278, 10.119], [3.944, 7.923, 9.168], [1.112, 4.947, 7.575], [1.286, 8.006, 5.928], [10.041, 1.725, 10.406], [3.755, 2.211, 10.331], [4.82, 10.1, 5.962], [6.773, 6.34, 7.36], [8.462, 3.505, 11.579], [10.139, 7.939, 9.962], [9.26, 3.594, 5.876], [5.319, 1.043, 6.452], [2.748, 2.978, 9.293], [3.746, 9.36, 12.066], [4.304, 2.598, 11.831], [9.29, 6.03, 7.558], [9.034, 8.709, 5.849], [0.013, 8.662, 5.199], [8.076, 6.075, 6.476], [2.578, 8.879, 5.539], [1.52, 6.485, 5.45], [8.101, 0.973, 5.952], [6.464, 9.295, 12.112], [2.311, 9.199, 11.261], [10.08, 8.218, 11.62], [4.406, 1.326, 12.807], [3.565, 8.89, 7.968], [4.25, 2.17, 6.056], [5.812, 3.202, 11.706], [7.497, 1.132, 12.026], [6.855, 5.468, 24.094], [5.757, 7.347, 17.13], [4.143, 5.705, 24.194], [4.367, 9.367, 20.68], [3.108, 9.122, 22.166], [3.49, 6.376, 16.735], [10.138, 1.357, 19.016], [4.259, 1.802, 24.234], [8.167, 0.353, 24.236], [7.513, 6.469, 19.547], [5.541, 3.806, 20.674], [8.579, 7.75, 20.574], [2.999, 0.618, 20.858], [6.924, 7.395, 23.408], [1.361, 3.661, 22.625], [5.221, 7.418, 24.627], [10.44, 3.585, 24.213], [7.918, 3.972, 21.205], [0.406, 5.926, 17.557], [2.221, 4.788, 16.949], [2.458, 5.063, 18.945], [9.287, 2.595, 20.414], [8.283, 1.387, 21.844], [0.501, 3.72, 20.584], [9.517, 9.176, 24.029], [2.164, 6.192, 21.16], [3.872, 5.395, 20.412], [5.191, 5.299, 18.798], [7.093, 4.493, 19.358], [7.983, 8.153, 24.801], [8.27, 6.278, 22.263], [9.133, 5.205, 23.788], [5.65, 2.052, 22.801], [4.295, 2.132, 20.603], [2.673, 2.212, 23.152], [4.853, 5.492, 22.379], [5.709, 0.461, 20.868], [2.289, 5.118, 23.631], [2.938, 0.094, 24.393], [8.442, 9.109, 22.319], [6.345, 3.974, 22.646], [3.067, 3.596, 21.111], [6.85, 10.177, 17.189], [9.219, 4.378, 18.896], [10.216, 6.865, 24.274], [4.132, 9.032, 23.863], [3.872, 8.043, 17.771], [6.647, 0.528, 18.918], [4.59, 3.752, 24.708], [5.451, 0.113, 24.354], [7.978, 3.392, 23.692], [1.834, 4.851, 14.92], [10.426, 7.218, 20.596], [7.51, 8.3, 17.498], [1.824, 8.266, 18.034], [9.344, 1.897, 23.57], [4.165, 7.563, 19.818], [0.165, 0.447, 24.181], [0.198, 10.23, 16.715], [9.325, 4.561, 16.829], [6.787, 0.212, 22.728], [0.609, 5.521, 19.723], [7.592, 2.238, 19.217], [2.836, 7.445, 24.089], [1.646, 0.316, 22.66], [7.377, 9.211, 19.555], [1.252, 6.923, 22.882], [5.757, 8.866, 22.46], [0.287, 1.791, 22.044], [0.045, 5.264, 22.373], [0.794, 8.892, 22.997], [4.476, 1.353, 15.598], [0.736, 3.427, 17.064], [2.153, 1.38, 17.489], [3.835, 0.794, 17.252], [8.69, 7.122, 14.717], [2.964, 7.045, 14.088], [3.948, 0.072, 14.199], [3.557, 9.597, 16.45], [1.106, 6.227, 14.032], [7.035, 7.107, 14.067], [4.809, 7.057, 14.07], [0.078, 1.575, 17.264], [0.266, 8.372, 17.064], [3.277, 3.713, 12.436], [4.846, 1.826, 18.683], [5.026, 7.056, 12.186], [4.543, 9.879, 18.702], [7.027, 4.325, 17.236], [9.83, 5.408, 14.782], [8.307, 6.37, 16.507], [2.241, 0.015, 14.174], [4.029, 3.844, 16.82], [9.41, 8.214, 18.375], [9.113, 2.449, 16.516], [5.295, 5.444, 14.94], [5.334, 5.161, 16.839], [8.689, 8.681, 15.8], [0.547, 7.658, 15.281], [4.98, 8.892, 14.417]]}, "structure_after_r2SCAN": {"cell_angstrom": [10.5, 10.5, 30.0], "elements": "O O O Si O O Si Si O O O O O O Si O O Si Si O O O Si O O Si Si Si Si O O O Si Si O O O O O O O O O Si O Si O O O O O O Si Si Si O Si O Si O Si O O Si O Si Si O O O O O O O Hf Hf O O O Hf O O O Hf O Hf Hf O O O O Hf O Hf O O Hf O Hf O Hf O O Hf O Hf O O O O O O Hf O O O O Hf Hf Hf O O O O O Hf O Hf O O O Hf Hf Hf O O Hf O Hf O O O O O O O Nb Nb O Nb O Nb O Nb Ta Ta O O O O O O O O O O O O Nb O O O", "tags": "0101010001001100011110011111000000101000011100110011001110000000111100112121111221111222211111112111122221221222211122112221111212112112212211211111111111111111111111111111", "positions_angstrom": [[1.491, 1.993, 8.822], [1.766, 5.914, 12.188], [9.067, 2.102, 5.316], [5.118, 8.656, 11.566], [9.126, 8.83, 7.473], [1.112, 8.593, 12.129], [10.117, 4.784, 8.197], [3.852, 3.66, 6.485], [1.049, 8.034, 7.54], [5.196, 8.518, 9.978], [8.272, 7.332, 5.473], [5.706, 0.946, 8.043], [7.203, 2.231, 9.661], [0.178, 10.228, 8.81], [5.2, 6.271, 7.099], [8.322, 10.027, 5.278], [3.523, 3.583, 8.045], [0.718, 0.908, 9.73], [1.975, 4.394, 11.731], [0.578, 3.606, 12.024], [9.089, 9.483, 11.783], [2.605, 4.09, 5.572], [10.39, 8.672, 8.476], [1.746, 0.17, 10.754], [9.772, 7.138, 12.798], [7.209, 2.556, 11.253], [7.675, 10.162, 11.427], [9.906, 3.368, 10.938], [1.323, 4.971, 5.947], [8.034, 4.657, 5.67], [4.728, 7.453, 6.093], [4.507, 6.543, 8.547], [7.152, 0.854, 8.794], [3.943, 8.838, 6.389], [2.643, 8.067, 10.141], [4.949, 4.838, 6.395], [10.026, 4.519, 9.774], [9.481, 3.463, 7.493], [6.614, 1.457, 5.597], [8.233, 0.871, 7.575], [0.058, 4.29, 5.207], [7.467, 10.148, 9.807], [2.226, 4.268, 10.133], [3.937, 7.92, 9.166], [1.112, 4.947, 7.575], [1.286, 8.006, 5.928], [10.059, 1.802, 10.444], [3.74, 2.197, 10.363], [4.82, 10.1, 5.962], [6.773, 6.34, 7.36], [8.437, 3.551, 11.578], [10.158, 7.935, 9.957], [9.26, 3.594, 5.876], [5.319, 1.043, 6.452], [2.752, 2.973, 9.307], [3.751, 9.485, 11.961], [4.289, 2.604, 11.866], [9.29, 6.03, 7.558], [9.034, 8.709, 5.849], [0.013, 8.662, 5.199], [8.076, 6.075, 6.476], [2.578, 8.879, 5.539], [1.52, 6.485, 5.45], [8.101, 0.973, 5.952], [6.471, 9.319, 12.081], [2.313, 9.243, 11.241], [10.077, 8.21, 11.605], [4.388, 1.384, 12.904], [3.565, 8.89, 7.968], [4.25, 2.17, 6.056], [5.8, 3.194, 11.7], [7.527, 1.151, 12.008], [6.356, 5.772, 24.155], [5.34, 7.642, 17.118], [3.644, 6.009, 24.255], [3.863, 9.68, 20.718], [2.618, 9.448, 22.227], [3.078, 6.638, 16.873], [9.704, 1.588, 19.108], [3.76, 2.106, 24.294], [7.668, 0.657, 24.297], [7.148, 6.786, 19.498], [5.073, 4.108, 20.734], [8.121, 8.038, 20.678], [2.53, 0.929, 20.893], [6.425, 7.699, 23.469], [0.862, 3.965, 22.686], [4.722, 7.722, 24.688], [9.942, 3.889, 24.274], [7.444, 4.269, 21.285], [-0.102, 6.145, 17.654], [1.635, 5.185, 16.963], [1.955, 5.329, 19.0], [8.827, 2.864, 20.467], [7.793, 1.687, 21.915], [0.052, 4.001, 20.656], [9.018, 9.479, 24.09], [1.676, 6.489, 21.224], [3.351, 5.693, 20.456], [4.745, 5.639, 18.893], [6.633, 4.785, 19.445], [7.484, 8.457, 24.862], [7.771, 6.582, 22.324], [8.634, 5.509, 23.849], [5.151, 2.356, 22.862], [3.846, 2.43, 20.666], [2.174, 2.516, 23.213], [4.354, 5.796, 22.44], [5.243, 0.745, 20.917], [1.79, 5.422, 23.692], [2.438, 0.398, 24.454], [7.943, 9.413, 22.38], [5.846, 4.278, 22.707], [2.615, 3.895, 21.186], [6.518, 10.374, 17.263], [8.754, 4.605, 19.026], [9.717, 7.169, 24.335], [3.633, 9.336, 23.924], [3.499, 8.409, 17.734], [6.219, 0.759, 18.959], [4.091, 4.056, 24.769], [4.952, 0.417, 24.415], [7.479, 3.696, 23.753], [1.448, 5.39, 14.905], [9.958, 7.524, 20.68], [7.149, 8.474, 17.602], [1.445, 8.621, 17.796], [8.845, 2.201, 23.631], [3.636, 7.911, 19.796], [-0.334, 0.751, 24.242], [-0.214, 10.602, 16.577], [8.78, 4.716, 16.928], [6.288, 0.516, 22.789], [0.111, 5.797, 19.79], [7.126, 2.494, 19.304], [2.337, 7.749, 24.15], [1.147, 0.62, 22.721], [6.922, 9.463, 19.651], [0.754, 7.226, 22.943], [5.258, 9.17, 22.521], [-0.212, 2.091, 22.112], [-0.462, 5.566, 22.426], [0.296, 9.195, 23.058], [3.966, 1.774, 15.617], [0.286, 3.668, 17.043], [1.713, 1.599, 17.627], [3.431, 1.22, 17.304], [8.59, 7.1, 14.881], [2.939, 7.526, 14.121], [3.785, 0.256, 14.361], [3.382, 9.99, 16.399], [1.283, 6.806, 13.818], [6.954, 7.248, 13.987], [4.997, 7.346, 14.13], [-0.362, 1.851, 17.35], [-0.215, 8.767, 16.98], [3.261, 3.724, 12.457], [4.428, 2.178, 18.737], [4.933, 7.195, 12.256], [4.113, 10.244, 18.739], [6.52, 4.551, 17.35], [9.161, 5.334, 15.008], [7.863, 6.602, 16.654], [2.136, 0.038, 14.023], [3.448, 4.116, 16.906], [9.091, 8.618, 18.429], [8.6, 2.64, 16.678], [5.007, 5.747, 15.073], [4.783, 5.385, 16.96], [8.427, 8.779, 15.927], [0.117, 7.779, 15.249], [4.979, 9.17, 14.488]]}, "run_times": ["melt and quench of 2 cells with the learned potential PET-MAD, 64 runs (172 atoms): 2,526 to 6,703 s each on 4 vCPUs (AMD EPYC, Intel Xeon).", "r²SCAN relaxation, 128 runs (172 atoms): 105 to 1,336 s each on 16 vCPUs (AMD EPYC, Intel Xeon).", "HSE06 single point, 4 runs (172 atoms): 536 to 884 s each on 16 vCPUs (AMD EPYC)."]}